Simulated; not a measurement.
{"formula": "Sr2PuNbO6", "space_group": "C2/m", "property": "magnetic ground state among collinear orders", "method": {"name": "r²SCAN", "program": "dft", "known_error": "On compounds of Ce, Yb and the actinides in our tests, it told rightly whether a magnet has a net moment or is an antiferromagnet in 29 of 41, and gave moments to 30 of 43 that have no magnetic order."}, "notes": ["The moments are spins alone, and a site's is that within a sphere whose radius is about 0.4 of its atom's shortest bond.", "The values with spin–orbit coupling rest on a further run, with no atom moved and the spins started along c. All the others leave it out. A small change in an actinide's spin doesn't show that the coupling matters little.", "A partly filled 5f shell has several states in r²SCAN, and a calculation can end in one that is up to 0.1 eV per atom above the lowest, with another gap and another ranking of the magnetic orders.", "The moments on plutonium are the spins alone, without the orbital moment, which opposes the spin and is usually as large or larger. The real moments on plutonium, and their order, may be quite different, or they may vanish. With five 5f electrons plutonium's real moment is about 1 μB at most, and with six it is zero, so a larger spin here doesn't mean a larger real moment.", "r²SCAN puts the filled 5f levels of plutonium too high and the empty ones too low, so the real gap may be much wider than r²SCAN's, as it was by 1.5 to 2 eV in our tests of three dioxides.", "With spin–orbit coupling a gap in r²SCAN is usually too narrow, so it needn't be nearer the real one than the gap without."], "caution": "Some of these results are doubtful; see the notes after them.", "structure": {"cell": {"a": 10.115, "b": 5.87, "c": 5.955, "beta": 123.85}, "sites": [["Sr", "4i", 0.2454, 0, 0.7276], ["Pu", "2a", 0, 0, 0], ["Nb", "2d", 0, 0.5, 0.5], ["O", "4i", 0.273, 0, 0.1756], ["O", "8j", 0.0581, 0.2619, 0.329]], "relaxed_in": "r²SCAN", "starting_structure": "a calculated one from the Open Quantum Materials Database"}, "values": {"magnetic_order": "ferromagnetic", "kind_of_order_is_decided_in_this_method": false, "net_moment_μB_per_formula_unit": 5.0, "magnetisation_T": 0.4, "site_moments_μB": {"Pu": 4.25, "Nb": 0.07}, "with_spin_orbit": {"sizes_of_spin_moments_μB": {"Pu": 4.07}, "net_spin_moment_μB_per_formula_unit": 4.85}, "without_it_on_the_same_k_points": {"sizes_of_spin_moments_μB": {"Pu": 4.25}, "net_spin_moment_μB_per_formula_unit": 5.0}, "list_of_orders": [{"order": "spins opposed in none of the Pu–Pu pairs at 5.85 Å and all at 5.96 Å", "energy_meV_per_magnetic_atom": -0.8}, {"order": "spins opposed in half of the Pu–Pu pairs at 5.85 Å and all at 5.96 Å", "energy_meV_per_magnetic_atom": -0.2}, {"order": "parallel spins", "energy_meV_per_magnetic_atom": 0}, {"order": "spins opposed in all of the Pu–Pu pairs at 5.85 Å and none at 5.96 Å", "energy_meV_per_magnetic_atom": 0.1}]}, "ground_state": {"method": "r²SCAN", "program": "dft", "energy_above_hull_meV_per_atom": 13}, "notes_on_the_results": {"notes": ["By their coarse meshes of k-points, the list's energies can be several meV off.", "The crystal's relaxation began in space group P-1 with 10 atoms in the primitive cell, and ended within 0.03 Å of the higher symmetry of space group C2/m.", "The magnetic order is undecided, since the lowest states are too close to rank with confidence. One of them has opposed spins and no net moment, and the values are for another.", "This is the lowest state found from six collinear starts. The list's distances and energies, per Pu, are from rougher runs with fewer k-points, on the structure relaxed from parallel spins. With the two compared states relaxed and with the full k-points, the best other state lies 0.1 meV per Pu higher. The gap depends on the order: in r²SCAN and on the same k-points, another state, with opposed spins and no net moment, has a gap that is 0.21 eV wider. The list leaves out further states, from +0.2 up."]}}